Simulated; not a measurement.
{"formula": "Ni3Sb5Te", "space_group": "P2/m", "property": "electric field gradients and quadrupole couplings", "method": {"name": "r²SCAN", "program": "our DFT code", "known_error": "In our tests on 74 crystals, 83 quadrupole couplings of various elements lay typically 10% from the measured ones, and within 25% four times in five, though small ones can be far off."}, "notes": ["The gradients are for atoms at rest. Vzz is the tensor's principal value of largest size. A coupling is the size of eQVzz/h, for the isotope's tabulated quadrupole moment Q (Stone, IAEA, INDC(NDS)-0833, 2021). A site's number counts its element's sites in the structure's order.", "Spin–orbit coupling is left out, which can move the gradients at and beside Sb and Te. In our tests it moved some heavy elements' by next to nothing, and Bi's in Bi₂Se₃ by over half.", "The gradient at Ni1, Ni2, Ni3 and Ni4 is less sure than the known error says. In our repeats of gradients over 0.3 × 10²¹ V/m² that passed our other checks, our DFT code's and VASP's sizes differed by over a quarter at 17 of 48 sites of Ni and 12 of 44 of Ir, against 4% of all others."], "caution": "Some of these results are doubtful; see the notes after them.", "structure": {"cell": {"a": 6.289, "b": 3.897, "c": 15.728, "beta": 90.13}, "sites": [["Ni", "1a", 0, 0, 0], ["Ni", "1h", 0.5, 0.5, 0.5], ["Ni", "2m", 0.0008, 0, 0.3332], ["Ni", "2n", 0.4981, 0.5, 0.8323], ["Sb", "2m", 0.361, 0, 0.591], ["Sb", "2m", 0.3619, 0, 0.9275], ["Sb", "2m", 0.3643, 0, 0.2615], ["Sb", "2n", 0.1401, 0.5, 0.4268], ["Sb", "2n", 0.1452, 0.5, 0.0913], ["Te", "2n", 0.1357, 0.5, 0.7606]], "relaxed_in": "r²SCAN", "starting_structure": "a guess, made by putting other elements into another crystal's structure, and relaxing or resizing it with learned potentials"}, "values": {"sites": {"Ni1": {"Vzz_1e21_V_per_m2": 1.31, "asymmetry": 0.19, "isotope": "61Ni", "quadrupole_coupling_size_MHz": 5.12, "highest_NQR_line_MHz": 2.57}, "Ni2": {"Vzz_1e21_V_per_m2": 0.96, "asymmetry": 0.34, "isotope": "61Ni", "quadrupole_coupling_size_MHz": 3.78, "highest_NQR_line_MHz": 1.93}, "Ni3": {"Vzz_1e21_V_per_m2": 0.75, "asymmetry": 0.07, "isotope": "61Ni", "quadrupole_coupling_size_MHz": 2.94, "highest_NQR_line_MHz": 1.47}, "Ni4": {"Vzz_1e21_V_per_m2": 1.71, "asymmetry": 0.06, "isotope": "61Ni", "quadrupole_coupling_size_MHz": 6.7, "highest_NQR_line_MHz": 3.35}, "Sb1": {"Vzz_1e21_V_per_m2": 11.1, "asymmetry": 0.25, "Vzz_axis": "at 75° to its shortest bond (to Ni)", "isotope": "121Sb", "quadrupole_coupling_size_MHz": 145, "highest_NQR_line_MHz": 43.0}, "Sb2": {"Vzz_1e21_V_per_m2": 7.73, "asymmetry": 0.21, "Vzz_axis": "at 87° to its shortest bond (to Ni)", "isotope": "121Sb", "quadrupole_coupling_size_MHz": 101, "highest_NQR_line_MHz": 30.2}, "Sb3": {"Vzz_1e21_V_per_m2": 8.35, "asymmetry": 0.24, "Vzz_axis": "at 90° to its shortest bond (to Ni)", "isotope": "121Sb", "quadrupole_coupling_size_MHz": 110, "highest_NQR_line_MHz": 32.5}, "Sb4": {"Vzz_1e21_V_per_m2": 8.4, "asymmetry": 0.66, "Vzz_axis": "at 90° to its shortest bond (to Ni)", "isotope": "121Sb", "quadrupole_coupling_size_MHz": 110, "highest_NQR_line_MHz": 30.9}, "Sb5": {"Vzz_1e21_V_per_m2": 25.2, "asymmetry": 0.09, "Vzz_axis": "at 81° to its shortest bond (to Ni)", "isotope": "121Sb", "quadrupole_coupling_size_MHz": 331, "highest_NQR_line_MHz": 99.0}, "Te": {"Vzz_1e21_V_per_m2": -13.3, "asymmetry": 0.74}}}, "ground_state": {"method": "r²SCAN", "program": "our DFT code", "energy_above_hull_meV_per_atom": 7, "magnetic_order": "none"}, "notes_on_the_results": {"notes": ["By Löwdin's projections, Sb1's p orbital along the axis of Vzz holds 1.02 electrons, and the two across it 1.17 each on average; Sb4's p orbital along the axis of Vzz holds 1.03 electrons, and the two across it 1.15 each on average; Sb5's p orbital along the axis of Vzz holds 0.92 electrons, and the two across it 1.18 each on average. These counts move charge from anions to cations, so they compare only between sites with like neighbours, and to about 0.03 electron. In our tests such counts followed large changes of a gradient, but not always those of about 10%.", "At Ni1, Ni2, Ni3, Ni4 and Te, a coarser mesh of k-points may change the gradient by up to a quarter, or by 0.04 × 10²¹ V/m² where it is small."]}, "run_times": {"this_property": ["Our DFT code, r²SCAN single point with electric field gradients, 2 runs (18 atoms): 35 s (224 k-points) and 1.7 min (448 k-points) on 16 vCPUs (Intel Xeon).", "Our DFT code, r²SCAN single point (18 atoms, 224 k-points): 81 s on 16 vCPUs (Intel Xeon).", "Together these used 58 vCPU-minutes."]}}